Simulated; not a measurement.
{"formula": "Rh6Al5Si", "space_group": "Immm", "property": "electric field gradients and quadrupole couplings", "method": {"name": "r²SCAN", "program": "dft", "known_error": "In our tests on 74 crystals, 83 quadrupole couplings of various elements lay typically 10% from the measured ones, and within 25% four times in five, though small ones can be far off."}, "notes": ["The gradients are for atoms at rest. Vzz is the tensor's principal value of largest size. A coupling is the size of eQVzz/h, for the isotope's tabulated quadrupole moment Q (Stone, IAEA, INDC(NDS)-0833, 2021). A site's number counts its element's sites in the structure's order."], "caution": "Some of these results are doubtful; see the notes after them.", "values": {"sites": {"Rh1": {"Vzz_1e21_V_per_m2": 2.03, "asymmetry": 0.37}, "Rh2": {"Vzz_1e21_V_per_m2": 1.92, "asymmetry": 0.28}, "Al1": {"Vzz_1e21_V_per_m2": -0.48, "asymmetry": 0.22, "Vzz_axis": "along c", "isotope": "27Al", "quadrupole_coupling_size_MHz": 1.71, "highest_NQR_line_MHz": 0.508}, "Al2": {"Vzz_1e21_V_per_m2": -0.32, "asymmetry": 0.14, "Vzz_axis": "along b", "isotope": "27Al", "quadrupole_coupling_size_MHz": 1.15, "highest_NQR_line_MHz": 0.343}, "Al3": {"Vzz_1e21_V_per_m2": -0.68, "asymmetry": 0.54, "Vzz_axis": "along b", "isotope": "27Al", "quadrupole_coupling_size_MHz": 2.4, "highest_NQR_line_MHz": 0.686}, "Si": {"Vzz_1e21_V_per_m2": -0.59, "asymmetry": 0.27}}}, "structure": {"cell": {"a": 4.127, "b": 6.17, "c": 12.373}, "sites": [["Rh", "4g", 0, 0.2603, 0], ["Rh", "8l", 0, 0.2448, 0.3362], ["Al", "2b", 0, 0.5, 0.5], ["Al", "4i", 0, 0, 0.1648], ["Al", "4j", 0.5, 0, 0.3292], ["Si", "2c", 0.5, 0.5, 0]], "relaxed_in": "r²SCAN", "starting_structure": "a calculated one from the Alexandria database"}, "ground_state": {"method": "r²SCAN", "program": "dft", "energy_above_hull_meV_per_atom": 45, "magnetic_order": "none"}, "notes_on_the_results": {"notes": ["By Löwdin's projections, Al1's p orbital along the axis of Vzz holds 0.73 electrons, and the two across it 0.73 each on average; Al2's p orbital along the axis of Vzz holds 0.75 electrons, and the two across it 0.72 each on average; Al3's p orbital along the axis of Vzz holds 0.76 electrons, and the two across it 0.71 each on average. These counts move charge from anions to cations, so they compare only between sites with like neighbours, and to about 0.03 electron. In our tests an imbalance of under 0.2 electron followed the gradient poorly.", "At Rh1, Rh2 and Si, a coarser mesh of k-points may change the gradient by up to a quarter, or by 0.04 × 10²¹ V/m² where it is small."]}, "run_times": {"this_property": ["r²SCAN single point with electric field gradients (12 atoms, 1,280 k-points): 11 s on 16 vCPUs (AMD EPYC).", "r²SCAN single point with electric field gradients (12 atoms, 540 k-points): 19 s on 4 vCPUs (AMD EPYC).", "r²SCAN single point (12 atoms, 540 k-points): 30 s on 4 vCPUs (AMD EPYC).", "Together these used 6.2 vCPU-minutes."]}}